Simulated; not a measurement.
{"material": "Two layers of BN, parallel", "series": ["Two layers of BN, parallel: the biaxial strain changes", "Two layers of BN, parallel: the vertical pressure changes", "One layer on BN, parallel, on a common lattice: the upper layer changes", "BN on one layer, parallel, on a common lattice: the lower layer changes", "Bilayers of one compound, a flat honeycomb, in which one layer is the mirror image of the other: the compound changes"], "method": "Plane-wave PAW DFT in VASP, with static nuclei and a dipole correction, for a free-standing stack. It's relaxed in r²SCAN+rVV10 at 550 eV and 15×15 k-points, and again in each of rev-vdW-DF2, optB86b-vdW and LDA, on that method's own lattice. The lattice is the lone layer's. HSE06-D3(BJ) gives single points on the r²SCAN+rVV10 structures, at 450 eV and 12×12 k-points. The RPA is a single point on PBEsol's orbitals at the r²SCAN+rVV10 structures, at 450 eV and 9×9 k-points in a cell 15 Å high, extrapolated from a response of up to 250 eV, without its long-wave term. Levels are generalised Kohn–Sham ones, on the mesh and the lines of symmetry, or for HSE06 on its mesh and at the main method's edges and valleys. Spin–orbit coupling is left out unless it's named, and starts with spin were tried in r²SCAN+rVV10. Each layer's type of structure is assumed, and it may never have been made in that form. The whole upper layer is shifted along the cell's long diagonal, and at each shift only its mean place in the plane is held. Each stacking keeps its symmetry, which in the hollows is threefold. Barriers and stresses are read from a Fourier series through those energies and slopes. Real bilayers switch by moving their walls, so the barrier gives no coercive field. The FFT grids are set by hand, so that compared runs share them, and VASP warns wherever one is under its accurate size.", "definitions": "In the eclipsed stacking the facing anions lie over each other, and the hollow ones are a third and two thirds of the cell's long diagonal from it. A stacking's letters are its planes' sites from the bottom, with capitals for the anions and a space between layers. Two layers are parallel if the sites run the same way from the first plane of each to its second. The binding energy is against the layers alone on the same lattice, per area of one interface, and a spacing is between the facing planes of atoms. The potential's step is the electrostatic potential in the vacuum above less that below, and so is positive where the dipole points up. An electron's vacuum level is that much higher below than above. The polarisation is the dipole per area, which is ε₀ times the step. The moved electrons are those that cross the middle of a gap as the layers are put together.", "known_errors": ["Against measurements, r²SCAN+rVV10's mean absolute error, as a share of their mean, is 16% for the steps of BN's and four dichalcogenides' parallel stacks of 2 to 6 layers (chiefly Wang et al., arXiv:2108.07659, and Cao et al., arXiv:2407.20303; 14 values, mostly too low; 18% in changes between like cases, with 13 of 16 the right way; mark met); 2.8% for a BN bilayer's steps up to 1.7 GPa (arXiv:2609.30491; 5 values, mostly too high; 13% in changes between like cases, with 10 of 10 the right way; mark met); 6% for the splittings at K between the layers of WSe₂ (2 values; 36% in changes between like cases, with 1 of 1 the right way; mark met); 7% for bilayers' shear modes (10 values, mostly too low; 29% in changes between like cases, with 4 of 4 the right way; mark met); 6% for their breathing modes (7 values, mostly too low; 48% in changes between like cases, with 5 of 5 the right way; mark met); 51% for a shear wall's width in WS₂ (Weston et al., arXiv:1911.12664, who don't define it; 1 value, too high; mark missed); 0.3% for hexagonal layers' lattice constants, against their bulk crystals' (11 values, mostly too high; 2.2% in changes between like cases, with 53 of 53 the right way; mark met); 1.6% for the distances between layers' middles, against their bulk crystals' (13 values, mostly too high; 3.4% in changes between like cases, with 67 of 67 the right way; mark met). The marks are our own, and were set beforehand.", "Barriers and binding energies weren't checked against measurements. In an early sample of these bilayers, the bridge's energy differs from the RPA's by 6% (40 cases, and 30% at worst) in r²SCAN+rVV10, and by 77% (40 cases, mostly above, and 124% at worst) in HSE06-D3(BJ). Neither the RPA nor HSE06-D3(BJ) has its own spacings, on which that energy depends steeply.", "The LDA has no long-range dispersion. Its binding energies in an early sample of bilayers differ from r²SCAN+rVV10's by 34% (144 cases, mostly below, and 50% at worst).", "In an early sample, Quantum ESPRESSO differs from VASP by 7% (47 cases, mostly below, and at worst −9.9 against +1.9 mV) in the step, and 11% (56 cases, mostly below, and 18% at worst) in the bridge's energy. Each such percentage is the sum of the differences' sizes over the sum of the values'. A later case can differ by more than the sample's worst.", "A Janus layer's own step differs between the codes through Quantum ESPRESSO's potentials, which were made for PBE. In one MoSSe layer its step is 11% under VASP's with PseudoDojo's and 5% over with SG15's, while harder potentials move VASP's by under 2%.", "Band edges and gaps weren't checked against measurements. These methods' gaps, HSE06's included, are usually under a free layer's quasiparticle gap."], "layers_from_the_bottom": [{"layer": "BN", "structure": "a flat honeycomb", "r²SCAN+rVV10": {"own_lattice_constant_A": 2.498, "strain_percent": 0.0, "size_of_its_own_step_V": 0.0}}], "symmetry": "The two hollow stackings are each other's mirror images, with the same energy and opposite dipoles. So only the first is listed, and the bridge and the eclipsed stacking have no vertical dipole.", "lattice_constant_A": {"r²SCAN+rVV10": 2.498, "rev-vdW-DF2": 2.509, "optB86b-vdW": 2.51, "LDA": 2.489}, "binding_energy_in_the_lower_hollow_meV_per_A2": {"r²SCAN+rVV10": 19.75, "LDA": 10.35}, "stackings": {"first hollow": {"sites": "Ab Bc", "spacing_A": {"r²SCAN+rVV10": 3.292, "rev-vdW-DF2": 3.284, "optB86b-vdW": 3.266, "LDA": 3.223}, "potential's_step_mV": {"r²SCAN+rVV10": 115.1, "rev-vdW-DF2": 133.4, "optB86b-vdW": 139.5, "LDA": 151.3, "HSE06-D3(BJ)": 109.2}, "upward_force_left_on_the_upper_layer_eV_per_A_per_cell": {"HSE06-D3(BJ)": 0.018}, "electrons_moved_up_1e12_per_cm2": {"r²SCAN+rVV10": [-3.0]}, "rise_of_the_mean_potential_at_the_atoms_between_the_layers_mV": {"r²SCAN+rVV10": 112.5, "rev-vdW-DF2": 129.5, "rev-vdW-DF2 with spin–orbit coupling": 129.5, "optB86b-vdW": 135.3, "LDA": 147.1, "HSE06": 106.5}, "shear_mode_of_rigid_layers_per_cm": {"r²SCAN+rVV10": 36.3, "rev-vdW-DF2": 34.8, "optB86b-vdW": 35.8, "LDA": 37.3}, "breathing_mode_of_rigid_layers_per_cm": {"r²SCAN+rVV10": 87.6, "rev-vdW-DF2": 85.7, "optB86b-vdW": 87.9, "LDA": 82.0}, "note_on_the_edges": "In rev-vdW-DF2, rev-vdW-DF2 with spin–orbit coupling, optB86b-vdW and HSE06 the conduction edge is a shallow state at Γ, which may reach far into the vacuum and so depend on its width. The vdW-DFs' are left out there, since their potential is noisy in the vacuum.", "gap_eV": {"r²SCAN+rVV10": 5.104, "LDA": 4.327, "HSE06": 5.753}, "valence_and_conduction_edges_against_the_vacuum_above_eV": {"r²SCAN+rVV10": [-5.973, -0.869], "LDA": [-5.986, -1.659], "HSE06": [-6.512, -0.759]}, "their_places": {"r²SCAN+rVV10": ["K, with 100% and 0% on the layers from the bottom", "M, with 38% and 62% on the layers from the bottom"], "HSE06": ["K, with 100% and 0% on the layers from the bottom", "Γ, with 43% and 57% on the layers from the bottom"]}}, "bridge": {"sites": "midway between the hollows", "energy_over_the_first_hollow_meV_per_cell": {"r²SCAN+rVV10": 4.52, "LDA": 4.65, "HSE06-D3(BJ)": 3.53, "RPA@PBEsol": 4.79}, "spacing_A": {"r²SCAN+rVV10": 3.331, "LDA": 3.272}, "upward_force_left_on_the_upper_layer_eV_per_A_per_cell": {"HSE06-D3(BJ)": 0.018}}, "eclipsed": {"sites": "Ab Ab", "energy_over_the_first_hollow_meV_per_cell": {"r²SCAN+rVV10": 28.33, "rev-vdW-DF2": 26.01, "optB86b-vdW": 27.53, "LDA": 26.43, "HSE06-D3(BJ)": 22.11}, "spacing_A": {"r²SCAN+rVV10": 3.578, "rev-vdW-DF2": 3.563, "optB86b-vdW": 3.546, "LDA": 3.581}, "upward_force_left_on_the_upper_layer_eV_per_A_per_cell": {"HSE06-D3(BJ)": 0.01}}}, "sliding_between_the_hollows": {"change_in_the_step_from_the_first_to_the_second_mV": {"r²SCAN+rVV10": -230.2, "rev-vdW-DF2": -266.9, "optB86b-vdW": -278.9, "LDA": -302.5, "HSE06-D3(BJ)": -218.3}, "half_the_change_in_polarisation_pC_per_m": {"r²SCAN+rVV10": 1.019, "rev-vdW-DF2": 1.181, "optB86b-vdW": 1.235, "LDA": 1.339, "HSE06-D3(BJ)": 0.967}, "methods_agree_on_that_change's_sign": "yes", "barrier_from_the_lower_hollow_meV_per_cell": {"r²SCAN+rVV10": 4.52, "LDA": 4.65}, "barrier_from_the_lower_hollow_meV_per_A2": {"r²SCAN+rVV10": 0.836, "LDA": 0.867}, "largest_shear_stress_out_of_the_lower_hollow_MPa": {"r²SCAN+rVV10": 289.0, "rev-vdW-DF2": 263.0, "optB86b-vdW": 278.0, "LDA": 301.0}}, "lone_wall_between_opposite_domains": {"model": "These are worked out from each method's sliding curve and the layer's stiffness, by the continuum Frenkel–Kontorova model of two flat sheets that share the strain, and not from a cell with a wall in it. A shear wall runs along the slip, and a tensile one across it. The width is the slip over its steepest gradient.", "layer's_C11_and_C12_N_per_m": {"r²SCAN+rVV10": [304.7, 64.7], "rev-vdW-DF2": [290.0, 63.8], "optB86b-vdW": [289.3, 63.8], "LDA": [299.1, 70.7]}, "shear_wall's_energy_eV_per_nm": {"r²SCAN+rVV10": 0.753, "rev-vdW-DF2": 0.703, "optB86b-vdW": 0.721, "LDA": 0.747}, "shear_wall's_width_nm": {"r²SCAN+rVV10": 6.83, "rev-vdW-DF2": 6.95, "optB86b-vdW": 6.76, "LDA": 6.52}, "tensile_wall's_energy_eV_per_nm": {"r²SCAN+rVV10": 1.199, "rev-vdW-DF2": 1.125, "optB86b-vdW": 1.155, "LDA": 1.209}, "tensile_wall's_width_nm": {"r²SCAN+rVV10": 10.88, "rev-vdW-DF2": 11.13, "optB86b-vdW": 10.83, "LDA": 10.55}}, "r²SCAN+rVV10_along_the_long_diagonal": {"shift_from_the_eclipsed_stacking_A": [0.0, 0.721, 1.442, 1.803, 2.163], "energy_meV_per_cell": [28.33, 15.53, 0.0, 2.49, 4.52], "spacing_A": [3.578, 3.438, 3.292, 3.313, 3.331], "potential's_step_mV": [0.0, 27.2, 115.1, 78.8, 0.0]}, "second_code": {"method": "rev-vdW-DF2 in Quantum ESPRESSO, with PseudoDojo's norm-conserving potentials at 90 Ry, on VASP's structures", "bridge's_energy_over_the_first_hollow_meV_per_cell": {"VASP": 4.18, "Quantum ESPRESSO": 4.16}, "first_hollow's_step_mV": {"VASP": 133.4, "Quantum ESPRESSO": 133.4}}, "r²SCAN+rVV10_structure_in_the_first_hollow": {"cell_A": [[2.1632, -1.2489, 0.0], [2.1632, 1.2489, 0.0], [0.0, 0.0, 18.0]], "fractional_positions": {"N": "0.0000 0.0000 0.4085; 0.3333 0.3333 0.5915", "B": "0.3333 0.3333 0.4086; 0.6667 0.6667 0.5914"}}, "run_times": ["rev-vdW-DF2 single point in Quantum ESPRESSO, 2 runs (4 atoms): 29 to 32 s each on 16 vCPUs (Intel Xeon)."]}